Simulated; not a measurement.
{"formula": "Cr3B4", "space_group": "Immm", "property": "dilute substitutional solute", "of": {"solute": "Al"}, "method": {"name": "r²SCAN supercell, relaxed in a fixed cell and corrected for its strain", "program": "dft", "known_error": "In pure non-magnetic metals, plain r²SCAN missed 22 measured heats of solution by 0.13 eV on average and up to 0.5, 32 changes of volume by 0.6 Å³ and up to 3.8, with transition metals' the worst, and 18 bindings with a vacancy by 0.07 eV and up to 0.2, and all three heats at saturation were 0.3 to 0.7 eV too high; no compound was checked; no magnet was checked in this functional."}, "notes": ["One atom of Al took the place of one of Cr or B in an antiferromagnetic supercell of 84 atoms that repeats every 9.1 Å, and the atoms were relaxed in the fixed cell. Each of four unlike sites was calculated.", "An element's sites are numbered in the order in which the structure lists them.", "The remaining notes are on the crystal's structure and ground state.", "r²SCAN puts the magnetic metals Cr, Fe and Co too low in energy beside many of their compounds, so one that has been made can seem unstable, most of all where that element is among its competing phases.", "r²SCAN can give a metal moments that are too large, or that the real one lacks, and can choose the wrong order."], "caution": "The crystal's structure or ground state is in some doubt; see the notes after the results.", "structure": {"cell": {"a": 2.913, "b": 3.066, "c": 12.849}, "sites": [["Cr", "2a", 0, 0, 0], ["Cr", "4j", 0.5, 0, 0.1853], ["B", "4i", 0, 0, 0.4337], ["B", "4j", 0.5, 0, 0.3592]], "relaxed_in": "r²SCAN", "starting_structure": "a measured one from the Crystallography Open Database"}, "values": {"heat_of_solution_from_its_element_eV": null, "heat_of_solution_at_saturation_eV": null, "change_of_volume_Å3_per_solute_atom": null}, "ground_state": {"method": "r²SCAN", "program": "dft", "energy_above_hull_meV_per_atom": 11, "magnetic_order": "antiferromagnetic"}, "notes_on_the_results": {"notes": ["With the Al on Cr2, a check fails. It changes the moments of atoms over 5.1 Å away by up to 0.6 μB, so the supercell has left the crystal's magnetic state. So the numbers below are only as calculated, and none counts as a value.", "Its heat of solution on Cr2 is 0.05 eV, counted from fcc Al (space group Fm-3m). That is for the growth of the host that favours the solute most, with a chemical potential, counted from the element at 0 K, of −0.64 eV for Cr, in equilibrium with solid CrB from the Materials Project and solid CrB₂ from the Materials Project. The heat would be 0.72 eV on Cr1, 3.30 eV on B2 and 4.17 eV on B1, in the growth that favours each. At saturation the heat on Cr2 is 0.39 eV, with chemical potentials, counted from the elements at 0 K, of −0.34 eV for Al and −0.64 eV for Cr, in equilibrium with solid CrB from the Materials Project, solid CrB₂ from the Materials Project and solid Cr₄AlB₄ from our own calculations. That heat depends on how stable solid Cr₄AlB₄ really is, for which only a predicted structure was used. The higher the heat at saturation, the less dissolves.", "With the Al on Cr2, relaxing moves the nearest atoms: 7 B by 0.03 Å outwards on average. The Al ends 0.10 Å off the site, and as nearest neighbours has 7 B at 2.20 to 2.25 Å and 4 Cr at 2.63 Å. By the cell's stress and the host's bulk modulus, each atom of Al would shrink the crystal by 3.5 Å³, or 43% of a mean atom's volume. The Al itself has next to no moment. The cell has a net moment of 2.09 μB.", "On Cr1 the Al would change the volume by +1.9 Å³, and has 12 B at 2.30 to 2.39 Å. On B2 it would change the volume by +10.0 Å³, and has 2 B at 1.98 Å and 5 Cr at 2.25 to 2.33 Å. On B1 it would change the volume by +11.9 Å³, and has 3 B at 1.93 to 1.98 Å and 2 Cr at 2.30 Å.", "No site between the atoms was calculated. Each cell was relaxed again after the Al had been pushed 0.3 Å off its place, so that no symmetry could hold it. That relaxation gained 0.02 eV for the lone Al on Cr2, but a later run or check failed there, so the results above leave that out. A lower form may still have been missed. Zero-point motion and the entropy of vibrations are left out.", "The remaining notes are on the crystal's structure and ground state.", "In its magnetic order, a distortion strains the crystal by up to 0.5%, which is averaged out in the structure that is given."]}, "run_times": {"this_property": ["Choice of a supercell: 2 s on 16 vCPUs (AMD EPYC).", "r²SCAN single point (14 atoms, 1,296 k-points, spin-polarised): 1.8 min on 16 vCPUs (AMD EPYC).", "r²SCAN single point, 7 runs (spin-polarised): from 93 s (14 atoms, 1,296 k-points) to 11 min (84 atoms, 216 k-points) on 16 vCPUs (AMD EPYC), summing to 41 min.", "r²SCAN relaxation in a fixed cell, 13 runs (84 atoms, 24 k-points, spin-polarised): from 53 s (4 steps) to 3.1 min (6 steps) on 16 vCPUs (AMD EPYC), summing to 27 min.", "Together these used 19 vCPU-hours.", "Its runs, timed or not, include those on the perfect crystal, but not any shared ones behind its elements' energies and its competing phases."]}}